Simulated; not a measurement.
{"material": "amorphous SiO₂/largely crystalline HfO₂ with an oxide layer of 75% Sc and 25% Be", "family": "dipole layers between amorphous silica and largely crystalline hafnia", "design": {"dopant": "Be", "codopant": "Sc", "share": 75}, "added_cations_1e14_per_cm2": {"Be": 1.81, "Sc": 5.44}, "method": "Learned potentials made this structure. NEP89 quenched the two films, and PET-MAD relaxed them, and then, with every mass set to 25 u, melted the middle of the stack at 5000 K, held it at 3200 K for 4.5 ps, cooled it to 1400 K in 9 ps and then to 100 K, and relaxed it. r²SCAN at 500 eV (PAW, Γ point, dipole correction) then relaxed it for up to 12 steps, towards 0.12 eV/Å. Atoms tagged 0 stayed where the potentials put them, and those tagged 2 moved as one body. The undoped stacks' and crystalline oxides' values were calculated beforehand in the DFT code, with the same PAW files. A threshold shift is the vacuum step of a blank, which is the same stack with a layer of HfO₂, less this stack's.", "check_against_measurements": "This method missed its check: for six elements, differences between mean shifts were 0.32 V off, where 0.25 was allowed and predicting no change gives 0.44. That supports a large change's direction, and not its size. The other quantities are unchecked. No measured shift was compared for Be. Measured with Sc alone, in other stacks: −0.05 V for a whole film of its oxide, with fixed charge taken out (Adachi et al., ECS Transactions 11(4), 157, 2007).", "limits": "There is no silicon channel, gate metal or fixed charge, and the layer was put at the interface by hand. The potentials have no explicit long-range electrostatics. PET-MAD's energies favour large dipoles more than r²SCAN's do, so it probably exaggerates differences between layers. The slab's free faces can set its gap. The melt's height is fixed by an assumed volume for each oxide, which the added thickness mostly repeats.", "note": "This is one small glass. Its step scatters from glass to glass by 0.6 to 1.2 V, depending on the layer, so only the mean of many is a prediction. A state's shares are as the DFT code divides it among the atoms, and another division would give other shares.", "zero_of_the_shifts": "The blank only adds HfO₂ to HfO₂, which should shift nothing, yet its vacuum step lies 0.26 ± 0.05 V from that of the stack with no layer, for an unknown cause. So the zero of these shifts is unsure by about that much, and those from the blank were mostly more negative than the measured ones. This layer's mean shift is negative from the blank and positive from the stack with no layer, so the calculation doesn't show which way it moves a threshold.", "threshold_shift_of_all_cells_V": {"mean": -0.103, "standard_error": 0.061, "cells": 128, "mean_from_the_stack_with_no_layer": 0.162}, "r2SCAN": {"vacuum_step_hafnia_less_silica_eV": -1.244, "slab_gap_eV": 4.08, "highest_filled_state_shares": {"O": 0.94, "Si": 0.0, "Hf": 0.06, "Sc": 0.0, "Be": 0.0}, "lowest_empty_state_shares": {"O": 0.39, "Si": 0.0, "Hf": 0.6, "Sc": 0.01, "Be": 0.0}, "threshold_shift_V": 0.448, "largest_force_left_eV_per_angstrom": 0.101, "dopants": {"Be": {"effective_coordination_number": 2.95, "oxygen_bond_angstrom": 1.559, "share_of_its_oxygens_on_Si": 0.17, "share_of_its_oxygens_on_Hf": 0.83}, "Sc": {"effective_coordination_number": 4.72, "oxygen_bond_angstrom": 2.066, "share_of_its_oxygens_on_Si": 0.25, "share_of_its_oxygens_on_Hf": 0.75}}, "Si_O_Si_bridges": 44, "oxygens_on_one_Si": 8, "O_O_bonds": 0}, "structure_from_the_learned_potentials": {"cell_angstrom": [10.5, 10.5, 28.0], "elements": "O Si O O Si O O O Si O O O Si Si O O Si O O Si Si Si O O O O O O O Si Si O O Si O Si Si O Si O O O O O O O Si O O Si O Si O Si O Si O O O Si O O O Si O O Si Si O O O O O O Hf O O Hf O Hf O Hf O O Hf O O O O O O Hf O O Hf Hf O O Hf O Hf O O O O O O Hf Hf Hf O Hf O Hf Hf O Hf O O O O Hf O O O Hf Hf O O Hf O O O Hf O O Hf O O O Hf O O O O O Sc O O Be Sc O Sc Sc O O Be O O Sc Sc O O", "tags": "1110100111100111100000000110110111001101000010001111101001101001000010112221222212112121221121211111221121111122211211221122122112221211122212211111111111111111111", "positions_angstrom": [[10.294, 8.378, 12.052], [10.346, 9.917, 11.362], [5.993, 6.194, 8.908], [5.727, 4.44, 7.117], [3.812, 7.473, 11.629], [9.86, 3.636, 5.717], [4.069, 10.345, 7.456], [7.82, 7.834, 10.401], [10.111, 2.109, 13.161], [6.813, 3.791, 9.422], [4.007, 8.975, 12.15], [3.89, 1.062, 5.113], [5.192, 7.603, 5.901], [6.015, 1.518, 11.012], [0.937, 4.643, 9.846], [3.194, 5.709, 8.859], [1.592, 5.938, 9.033], [2.062, 2.992, 5.466], [9.553, 6.292, 5.875], [6.739, 4.906, 8.275], [4.602, 10.347, 5.911], [10.162, 10.208, 6.343], [0.714, 2.523, 7.654], [4.682, 3.587, 5.029], [3.867, 2.398, 7.372], [6.272, 8.528, 13.453], [2.534, 1.483, 12.086], [0.279, 1.008, 5.546], [8.911, 2.328, 8.672], [8.51, 8.68, 9.217], [3.622, 2.554, 5.752], [1.088, 7.21, 9.935], [5.644, 2.843, 11.871], [5.172, 9.691, 12.98], [6.201, 0.14, 6.078], [4.479, 6.776, 8.745], [0.822, 7.18, 11.527], [0.572, 1.641, 10.097], [4.22, 1.172, 8.398], [2.977, 1.038, 9.433], [7.399, 4.626, 5.141], [4.439, 8.884, 5.203], [8.222, 4.952, 7.588], [5.248, 6.187, 5.107], [5.455, 1.33, 9.461], [1.017, 6.368, 7.583], [5.783, 4.693, 5.525], [9.318, 7.638, 8.211], [10.409, 5.878, 11.908], [10.491, 4.412, 11.169], [1.403, 9.948, 10.924], [1.994, 0.962, 10.682], [9.972, 0.585, 12.431], [8.778, 4.847, 6.042], [5.9, 0.198, 11.929], [7.301, 9.563, 6.581], [8.658, 9.953, 5.802], [0.369, 3.258, 12.223], [2.285, 7.117, 12.141], [10.303, 7.266, 6.967], [7.636, 1.764, 10.832], [10.142, 0.188, 7.897], [4.367, 7.405, 7.272], [8.11, 2.964, 9.879], [7.586, 9.566, 8.184], [0.325, 8.695, 6.313], [10.347, 1.604, 8.665], [0.586, 2.57, 6.038], [8.944, 4.051, 10.758], [6.732, 8.081, 6.178], [9.343, 9.802, 10.112], [4.145, 7.684, 10.032], [8.796, 9.438, 20.956], [5.296, 6.715, 21.156], [1.797, 8.189, 22.541], [7.146, 8.132, 19.072], [3.538, 1.794, 22.965], [0.043, 0.353, 21.435], [5.29, 4.186, 20.959], [0.043, 5.602, 21.442], [6.713, 7.097, 15.587], [5.298, 8.188, 22.546], [3.61, 5.454, 19.321], [5.694, 2.357, 17.812], [7.044, 0.351, 21.442], [3.586, 10.386, 19.351], [7.042, 1.791, 22.97], [0.33, 3.122, 18.257], [0.046, 9.484, 22.908], [1.794, 6.715, 21.153], [8.737, 5.304, 17.321], [8.959, 4.068, 18.814], [1.793, 1.465, 21.149], [3.579, 1.919, 15.594], [8.79, 2.938, 22.546], [1.693, 9.499, 18.817], [1.822, 0.599, 17.498], [4.788, 10.294, 17.155], [4.628, 3.641, 15.757], [4.03, 7.634, 15.309], [1.791, 2.937, 22.542], [7.05, 9.485, 22.919], [0.442, 7.452, 15.751], [10.42, 0.215, 19.269], [3.546, 7.045, 22.965], [5.088, 7.491, 17.95], [3.36, 3.635, 17.393], [5.051, 4.043, 18.9], [7.118, 3.827, 12.855], [3.562, 6.492, 16.927], [0.043, 1.79, 22.966], [3.544, 5.602, 21.44], [8.795, 6.715, 21.154], [3.66, 1.471, 17.779], [1.909, 4.239, 18.825], [8.793, 1.468, 21.153], [10.282, 9.11, 15.222], [2.646, 8.358, 17.5], [3.548, 9.487, 22.917], [0.048, 7.042, 22.97], [0.04, 5.347, 19.361], [8.864, 9.202, 18.678], [5.302, 9.436, 20.96], [5.294, 1.464, 21.156], [6.997, 5.057, 19.249], [8.797, 8.189, 22.543], [7.043, 5.6, 21.444], [0.129, 8.176, 18.853], [5.409, 5.114, 17.138], [3.543, 0.351, 21.439], [7.034, 4.233, 22.92], [1.8, 9.436, 20.956], [3.492, 2.65, 19.464], [5.29, 2.939, 22.545], [7.009, 0.201, 19.065], [8.654, 8.549, 14.157], [5.389, 9.27, 18.804], [8.785, 4.188, 20.962], [7.048, 7.041, 22.971], [1.791, 4.186, 20.959], [7.041, 6.622, 17.556], [0.036, 4.233, 22.916], [3.539, 4.236, 22.917], [7.434, 5.776, 12.785], [4.409, 10.402, 14.2], [1.65, 9.874, 14.775], [3.441, 9.405, 15.762], [4.737, 6.391, 12.338], [9.532, 10.174, 16.799], [7.017, 1.574, 18.249], [10.325, 1.359, 17.563], [8.629, 2.699, 13.456], [10.401, 6.625, 17.462], [8.048, 7.546, 12.315], [3.713, 5.216, 15.148], [8.676, 7.833, 17.21], [7.25, 8.22, 14.708], [1.758, 5.706, 17.425], [0.539, 1.859, 14.445], [2.425, 1.131, 14.049], [5.283, 6.33, 14.21], [6.065, 4.142, 14.453], [8.394, 2.247, 18.083]]}, "structure_after_r2SCAN": {"cell_angstrom": [10.5, 10.5, 28.0], "elements": "O Si O O Si O O O Si O O O Si Si O O Si O O Si Si Si O O O O O O O Si Si O O Si O Si Si O Si O O O O O O O Si O O Si O Si O Si O Si O O O Si O O O Si O O Si Si O O O O O O Hf O O Hf O Hf O Hf O O Hf O O O O O O Hf O O Hf Hf O O Hf O Hf O O O O O O Hf Hf Hf O Hf O Hf Hf O Hf O O O O Hf O O O Hf Hf O O Hf O O O Hf O O Hf O O O Hf O O O O O Sc O O Be Sc O Sc Sc O O Be O O Sc Sc O O", "tags": "1110100111100111100000000110110111001101000010001111101001101001000010112221222212112121221121211111221121111122211211221122122112221211122212211111111111111111111", "positions_angstrom": [[10.34, 8.375, 12.046], [10.375, 9.913, 11.36], [5.989, 6.189, 8.91], [5.727, 4.44, 7.117], [3.843, 7.508, 11.588], [9.86, 3.636, 5.717], [4.069, 10.345, 7.456], [7.813, 7.84, 10.374], [10.135, 2.114, 13.162], [6.831, 3.8, 9.425], [4.023, 9.007, 12.118], [3.89, 1.062, 5.113], [5.192, 7.603, 5.901], [6.027, 1.549, 10.983], [0.944, 4.634, 9.834], [3.197, 5.71, 8.87], [1.594, 5.934, 9.029], [2.062, 2.992, 5.466], [9.553, 6.292, 5.875], [6.739, 4.906, 8.275], [4.602, 10.347, 5.911], [10.162, 10.208, 6.343], [0.714, 2.523, 7.654], [4.682, 3.587, 5.029], [3.867, 2.398, 7.372], [6.315, 8.566, 13.383], [2.554, 1.519, 12.05], [0.279, 1.008, 5.546], [8.917, 2.337, 8.66], [8.518, 8.685, 9.21], [3.622, 2.554, 5.752], [1.083, 7.201, 9.93], [5.656, 2.878, 11.83], [5.202, 9.717, 12.932], [6.201, 0.14, 6.078], [4.479, 6.776, 8.745], [0.858, 7.171, 11.526], [0.565, 1.638, 10.095], [4.22, 1.172, 8.398], [2.972, 1.042, 9.415], [7.399, 4.626, 5.141], [4.439, 8.884, 5.203], [8.222, 4.952, 7.588], [5.248, 6.187, 5.107], [5.465, 1.348, 9.437], [1.017, 6.368, 7.583], [5.783, 4.693, 5.525], [9.318, 7.638, 8.211], [10.463, 5.862, 11.921], [10.52, 4.408, 11.168], [1.425, 9.958, 10.91], [2.0, 0.973, 10.666], [10.016, 0.565, 12.458], [8.778, 4.847, 6.042], [5.919, 0.222, 11.88], [7.301, 9.563, 6.581], [8.658, 9.953, 5.802], [0.394, 3.244, 12.208], [2.328, 7.13, 12.116], [10.303, 7.266, 6.967], [7.655, 1.784, 10.826], [10.142, 0.188, 7.897], [4.367, 7.405, 7.272], [8.131, 2.978, 9.869], [7.586, 9.566, 8.184], [0.325, 8.695, 6.313], [10.347, 1.604, 8.665], [0.586, 2.57, 6.038], [8.963, 4.061, 10.761], [6.732, 8.081, 6.178], [9.356, 9.796, 10.123], [4.138, 7.73, 9.99], [8.87, 9.497, 20.827], [5.37, 6.774, 21.027], [1.871, 8.249, 22.412], [7.227, 8.183, 18.963], [3.612, 1.853, 22.836], [0.117, 0.412, 21.306], [5.363, 4.245, 20.83], [0.117, 5.661, 21.313], [6.778, 7.118, 15.483], [5.372, 8.248, 22.417], [3.683, 5.519, 19.185], [5.773, 2.392, 17.726], [7.118, 0.41, 21.314], [3.663, 10.452, 19.228], [7.116, 1.85, 22.841], [0.406, 3.174, 18.12], [0.12, 9.544, 22.78], [1.868, 6.774, 21.024], [8.816, 5.341, 17.188], [9.038, 4.116, 18.682], [1.867, 1.525, 21.02], [3.636, 1.971, 15.517], [8.864, 2.997, 22.417], [1.767, 9.553, 18.698], [1.903, 0.633, 17.37], [4.86, 10.333, 17.04], [4.694, 3.694, 15.649], [4.1, 7.658, 15.217], [1.864, 2.996, 22.414], [7.123, 9.544, 22.79], [0.541, 7.55, 15.66], [10.499, 0.275, 19.142], [3.62, 7.104, 22.836], [5.179, 7.541, 17.83], [3.441, 3.684, 17.288], [5.123, 4.089, 18.782], [7.175, 3.856, 12.766], [3.635, 6.518, 16.842], [0.116, 1.85, 22.837], [3.618, 5.661, 21.311], [8.869, 6.775, 21.026], [3.739, 1.519, 17.665], [1.977, 4.28, 18.703], [8.867, 1.527, 21.024], [10.344, 9.171, 15.096], [2.735, 8.381, 17.425], [3.622, 9.547, 22.788], [0.121, 7.102, 22.841], [0.109, 5.403, 19.23], [8.944, 9.252, 18.557], [5.375, 9.495, 20.831], [5.368, 1.523, 21.027], [7.073, 5.109, 19.121], [8.871, 8.248, 22.414], [7.117, 5.66, 21.315], [0.207, 8.234, 18.733], [5.475, 5.153, 17.016], [3.617, 0.411, 21.31], [7.108, 4.293, 22.791], [1.874, 9.496, 20.827], [3.559, 2.716, 19.352], [5.364, 2.998, 22.416], [7.087, 0.25, 18.931], [8.689, 8.579, 14.088], [5.474, 9.318, 18.687], [8.858, 4.247, 20.833], [7.122, 7.1, 22.842], [1.864, 4.245, 20.83], [7.121, 6.668, 17.446], [0.11, 4.292, 22.787], [3.613, 4.296, 22.788], [7.471, 5.802, 12.72], [4.457, 10.446, 14.145], [1.726, 9.923, 14.684], [3.502, 9.42, 15.683], [4.79, 6.422, 12.249], [9.61, 10.221, 16.673], [7.104, 1.615, 18.115], [10.408, 1.414, 17.422], [8.649, 2.703, 13.42], [10.481, 6.674, 17.346], [8.086, 7.571, 12.28], [3.767, 5.249, 15.043], [8.752, 7.875, 17.101], [7.293, 8.262, 14.631], [1.828, 5.734, 17.293], [0.556, 1.886, 14.456], [2.471, 1.174, 14.01], [5.348, 6.358, 14.124], [6.139, 4.184, 14.362], [8.476, 2.296, 17.963]]}, "run_times": ["melt and quench of 2 cells with the learned potential PET-MAD, 64 runs (163 atoms): 2,626 to 5,977 s each on 4 vCPUs (AMD EPYC, Intel Xeon).", "r²SCAN relaxation, 128 runs (163 atoms): 97 to 1,027 s each on 16 vCPUs (AMD EPYC, Intel Xeon).", "HSE06 single point, 4 runs (163 atoms): 608 to 987 s each on 16 vCPUs (AMD EPYC, Intel Xeon)."]}